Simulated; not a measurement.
{"material": "amorphous Si₅₆Ge₂₄Al₂₀ oxide", "nominal_atomic_percent": {"Al": 6.9, "Ge": 8.28, "O": 65.52, "Si": 19.31}, "how_its_cells_were_made": "The learned potential PET-MAD-S 1.6 cooled 6 melts of about 100 atoms (starting temperature 3800 to 4400 K) at 84 to 97 K/ps, with its pressure corrected to DFT's, to 45% of their starting temperature, and then to 300 K in a few ps. VASP, in r²SCAN+rVV10 without spin, then relaxed each glass's atoms and volume at 0 K. Springs kept the hot anions from pairing. So fast a quench leaves more disorder than a real glass has, and the composition may really crystallise or unmix.", "cell": "Number 3 of 6. One cell's values scatter about the glass's.", "atoms_in_the_cell": {"Al": 6, "Ge": 9, "O": 65, "Si": 19}, "structure": {"method": "A learned potential's quench, last relaxed in r²SCAN+rVV10 by our DFT code.", "cubic_cell_side_angstrom": 11.158, "positions_angstrom": {"Al": [[2.72, 10.03, 0.78], [10.02, 1.14, 2.72], [8.43, 8.63, 6.53], [9.46, 8.24, 3.95], [1.28, 1.3, 1.9], [9.58, 6.58, 0.74]], "Ge": [[7.69, 8.11, 1.85], [10.93, 1.76, 6.79], [6.33, 7.1, 10.45], [3.7, 6.73, 5.28], [10.79, 4.21, 2.33], [5.73, 1.64, 4.1], [4.49, 4.39, 7.38], [7.62, 4.45, 9.5], [0.55, 6.29, 9.58]], "O": [[0.43, 0.33, 3.14], [11.05, 2.46, 2.09], [6.11, 8.84, 10.21], [5.56, 1.87, 9.65], [6.02, 1.27, 7.15], [7.34, 5.49, 4.61], [10.75, 3.01, 7.97], [11.01, 5.25, 5.79], [1.1, 7.56, 5.98], [2.27, 6.56, 9.65], [8.68, 3.98, 6.12], [10.81, 2.63, 5.3], [7.43, 3.12, 8.36], [9.77, 0.52, 7.12], [9.32, 4.31, 9.79], [6.58, 3.99, 10.84], [10.33, 10.91, 9.64], [9.69, 7.53, 5.73], [6.91, 11.0, 0.52], [4.16, 3.17, 0.33], [5.2, 6.84, 4.44], [10.7, 7.11, 10.71], [1.33, 1.03, 6.65], [11.03, 2.17, 10.42], [1.22, 4.71, 2.73], [7.6, 6.73, 0.59], [3.79, 2.83, 7.11], [10.91, 6.66, 8.03], [1.74, 9.97, 4.96], [4.7, 6.61, 10.81], [9.72, 4.29, 3.69], [1.64, 0.54, 9.17], [10.96, 8.99, 3.56], [4.35, 10.55, 0.49], [5.36, 2.17, 2.5], [7.02, 7.67, 6.24], [9.36, 7.38, 2.31], [7.54, 7.86, 3.7], [2.67, 6.43, 3.91], [8.81, 9.42, 7.99], [6.49, 0.08, 4.27], [7.13, 6.13, 9.18], [1.24, 0.22, 0.44], [4.63, 4.36, 9.12], [2.71, 8.57, 11.08], [3.5, 5.59, 6.61], [9.98, 4.92, 1.04], [6.73, 2.89, 4.74], [6.03, 8.74, 1.62], [1.72, 9.65, 7.51], [2.18, 9.83, 2.39], [8.64, 9.08, 0.52], [3.51, 8.31, 5.99], [9.45, 0.57, 1.17], [0.69, 4.56, 9.78], [8.64, 9.7, 5.1], [4.33, 1.35, 5.09], [6.07, 4.61, 6.67], [8.92, 1.02, 4.01], [7.87, 0.57, 8.95], [2.78, 1.96, 2.17], [2.65, 6.27, 1.19], [3.81, 4.36, 2.66], [8.22, 10.06, 2.67], [3.65, 0.23, 7.44]], "Si": [[10.69, 3.48, 9.51], [6.75, 1.66, 8.55], [2.01, 8.89, 6.11], [5.77, 9.82, 0.38], [5.18, 3.33, 10.28], [1.04, 9.97, 3.5], [3.11, 7.03, 10.98], [10.97, 6.72, 6.43], [7.17, 4.19, 5.55], [10.05, 4.07, 5.26], [8.04, 10.85, 4.12], [4.45, 1.41, 6.7], [8.37, 10.57, 1.06], [4.03, 2.92, 1.93], [2.63, 5.48, 2.59], [6.73, 6.97, 4.83], [0.41, 0.64, 10.22], [9.19, 10.9, 8.45], [2.08, 0.06, 7.71]]}}, "density": {"method": "The volume that VASP's r²SCAN+rVV10 gave after the learned potential's quench.", "known_error": "It was 4% from the measured density (root mean square) in 45 oxide glasses and dense films.", "g_per_cm3": 2.86}, "thermal_conductivity": {"method": "Calculated by the harmonic theory of Allen and Feldman, in r²SCAN+rVV10 without spin, by our plane-wave PAW DFT code. That relaxed the cell's atoms again at its volume, to 0.003 eV/Å, and found its force constants by perturbation theory, at 500 eV and Γ. They were interpolated to 4×4×4 wavevectors, with the long-ranged forces of the Born charges. A mode's diffusivity sums its couplings to the others by the heat flux, and we gave that sum's delta function a Gaussian's standard deviation of 1.4 meV, which is four spacings of the lower half of the modes. The modes have Bose–Einstein statistics, and the structure is frozen at every temperature. Anharmonicity, the long free paths of sound waves, any electrons' heat and a film's interfaces are left out.", "known_error": "It usually reads low, and it failed its check on films. For about 55 bulk oxide glasses at room temperature, it gave a median 0.8 of the measured value, and 0.65 to 1.1 for eight in ten. About a quarter of those were measured as diffusivities, which we multiplied by our own heat capacities. For 19 oxide and nitride films the median was 0.8 too, but that range was 0.5 to 1.6, and it predicted the changes between one laboratory's films no better than assuming none. In–Zn and In–Ga–Zn oxides read 0.45 to 0.75, and no oxide of Hf or Zr could be checked. Other temperatures are nearly unchecked, and the cold values can be much lower still, as Si₃N₄'s was at 100 K.", "at_300_k_w_per_m_k": 0.761, "along_x_y_and_z_at_300_k_w_per_m_k": [0.812, 0.782, 0.69], "by_temperature_w_per_m_k": {"100 K": 0.417, "150 K": 0.557, "200 K": 0.649, "250 K": 0.713, "300 K": 0.761, "400 K": 0.828, "500 K": 0.87, "600 K": 0.898}}, "dielectric_response": {"method": "Perturbation theory in r²SCAN+rVV10 by our DFT code, on a shifted 2×2×2 mesh, with the ions' part from the harmonic modes at Γ. One soft mode can dominate that part in a cell.", "known_error": "These weren't themselves checked against measurements. In 356 oxide cells both constants were a median 2% above those of a method in VASP, whose static constant erred by about 25% against measured oxides. That one was 1.6 to 1.8 times too high for five of nine films with much La or Zr, and only 0.4 to 0.6 of the four highest measured constants, those of Nb₂O₅, SrTa₂O₆, LaLuO₃ and a bismuth borate.", "electronic_dielectric_constant": 2.41, "static_dielectric_constant": 5.03, "mean_born_charges_e": {"Al": 2.75, "Ge": 3.27, "O": -1.65, "Si": 3.22}}, "run_times": ["r²SCAN+rVV10 relaxation, perturbation theory with a field and Allen–Feldman sums in our DFT code (99 atoms): 471 s on 16 vCPUs (AMD EPYC)."]}